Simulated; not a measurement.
{"formula": "Ca2PdSnO6", "space_group": "P2_1/c", "property": "relaxed structure and formation energy", "method": {"name": "r²SCAN", "program": "dft", "known_error": "On oxides and halides in our tests, it missed measured formation enthalpies by 0.07 eV per atom and volumes by 1% on average. Its competing phases and elements may have used one too. Put on one zero, their energies agreed within 0.13 meV per atom in nine of ten, but about one magnetic run in fifty ended in another state."}, "notes": ["A learned potential took the relaxation's first steps, and DFT finished it. No distortion of lower symmetry was looked for, except any that an order of spins or orbitals brings, so the crystal may be unstable against one.", "The values with spin–orbit coupling rest on a further run, with no atom moved. All the others leave it out.", "The hull is built from a list of measured and predicted phases of these elements, in the same method. Most of those were relaxed by a learned potential and then loosely by DFT, which in a few left the potential's cell as it was.", "In our tests the cohesive energies of 22 transition metals missed by 0.4 eV per atom on average, and a compound carries its elements' errors in proportion.", "A label such as O1 counts that element's sites, in the structure's order.", "Our list of phases has no other structure of this formula, so none was compared.", "The gap of an oxide of Zn, Cd, In or tetravalent Sn in r²SCAN is often half the real one."], "values": {"formation_energy_eV_per_atom": -2.061, "energy_above_hull_meV_per_atom": 35, "cohesive_energy_eV_per_atom": 4.92, "band_gap_eV": 1.35, "gap_is_direct": true, "least_direct_gap_eV": 1.35, "density_g_per_cm3": 5.6, "volume_Å3_per_atom": 11.9, "magnetic_order": "none", "formation_energy_with_spin_orbit_eV_per_atom": -2.061, "band_gap_with_spin_orbit_eV": 1.31, "least_direct_gap_with_spin_orbit_eV": 1.31, "dimensions_of_bonding": 3, "is_polar": false, "nearest_neighbours_Å": {"Pd–O": 2.01, "Sn–O": 2.05, "Ca–O": 2.31}, "neighbours": {"Ca": "8 O at 2.31 to 2.78 Å [1 more O at 3.25 Å]", "Pd": "6 O (2 at 2.01 and 4 at 2.02 Å) [PdO₆ octahedron]", "Sn": "6 O (2 at 2.05, 2 at 2.06 and 2 at 2.07 Å) [SnO₆ octahedron]", "O1": "1 Pd at 2.02 Å, 1 Sn at 2.07 Å (Pd–O–Sn 147°) and 3 Ca (1 at 2.33, 1 at 2.56 and 1 at 2.73 Å)", "O2": "1 Pd at 2.02 Å, 1 Sn at 2.06 Å (Pd–O–Sn 147°) and 3 Ca (1 at 2.33, 1 at 2.56 and 1 at 2.78 Å)", "O3": "1 Pd at 2.01 Å, 1 Sn at 2.05 Å (Pd–O–Sn 145°) and 2 Ca at 2.31 and 2.37 Å"}, "shortest_distances_of_other_pairs_Å": {"Ca–Pd": 3.15, "Ca–Sn": 3.16, "Ca–Ca": 3.79, "Pd–Sn": 3.88}, "lowest_mixture_of_other_formulas": [{"formula": "CaPdO3", "space_group": "P2_1/m", "share_of_atoms": 0.5, "formation_energy_eV_per_atom": -1.692, "structure_is_by_analogy": true}, {"formula": "CaSnO3", "space_group": "Pnma", "share_of_atoms": 0.5, "formation_energy_eV_per_atom": -2.5, "structure_is_from": "the Materials Project"}], "energy_above_that_mixture_meV_per_atom": 35}, "structure": {"cell": {"a": 5.449, "b": 5.621, "c": 9.441, "beta": 124.65}, "sites": [["Ca", "4e", 0.2328, 0.0581, 0.749], ["Pd", "2a", 0, 0, 0], ["Sn", "2d", 0.5, 0, 0.5], ["O", "4e", 0.1408, 0.2035, 0.4462], ["O", "4e", 0.2443, 0.7001, 0.4455], ["O", "4e", 0.3508, 0.0365, 0.2466]], "relaxed_in": "r²SCAN", "before_relaxation": {"source": "a calculated one from the Alexandria database", "space_group": "P2_1/c", "cell": {"a": 5.524, "b": 5.703, "c": 9.564, "beta": 124.58}, "sites": [["Ca", "4e", 0.2319, 0.0591, 0.7489], ["Pd", "2a", 0, 0, 0], ["Sn", "2d", 0.5, 0, 0.5], ["O", "4e", 0.1377, 0.2026, 0.4435], ["O", "4e", 0.2421, 0.7002, 0.4424], ["O", "4e", 0.3556, 0.0408, 0.2467]]}}, "notes_on_the_results": {"notes": ["Through its 8 O, Ca shares faces with 1 Pd and 1 Sn, edges with 4 Ca, 2 Pd and 2 Sn, and corners with 6 Ca, 1 Pd and 1 Sn. Through its 6 O, Pd shares faces with 2 Ca, edges with 4 Ca, and corners with 2 Ca and 6 Sn. Through its 6 O, Sn shares faces with 2 Ca, edges with 4 Ca, and corners with 2 Ca and 6 Pd.", "The formation energy is relative to fcc Ca, fcc Pd (ferromagnetic in r²SCAN, unlike the real metal; the moments lower that metal by about 10 meV per Pd atom), grey Sn and O₂ molecules.", "No moments survive from a start with parallel spins.", "The band gap is direct, at the zone-boundary point k = (0.5, 0.5, −0.5). Here k is in the reciprocal axes of the conventional cell."]}, "run_times": {"relaxation_and_ground_state": ["The learned potential PET-MAD, first guess at the structure, which DFT may not use (20 atoms): 11 s on 4 vCPUs (AMD EPYC).", "r²SCAN single point, 2 runs (20 atoms): 12 s (24 k-points) and 19 s (36 k-points, spin-polarised) on 4 vCPUs (AMD EPYC).", "r²SCAN single point (20 atoms, 160 k-points): 11 s on 16 vCPUs (AMD EPYC).", "r²SCAN relaxation (20 atoms, 36 k-points, 5 steps): 8 s on 16 vCPUs (AMD EPYC).", "r²SCAN single point with band energies (20 atoms, 36 k-points, bands at 98 k-points): 13 s on 16 vCPUs (AMD EPYC).", "r²SCAN single point with band energies (20 atoms, 36 k-points, bands at 10 k-points): 16 s on 4 vCPUs (AMD EPYC).", "r²SCAN+SOC single point with band energies (20 atoms, 24 k-points, bands at 11 k-points): 12 s on 16 vCPUs (AMD EPYC).", "Together these used 16 vCPU-minutes."]}}